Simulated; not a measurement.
{"formula": "NbCoRh", "space_group": "Ima2", "property": "altermagnetism and spin splitting", "method": {"name": "r²SCAN", "program": "dft", "known_error": "Its classing of a given order agreed with a second analysis for all 137 antiferromagnets in our tests, so it is as sure as the calculated order and structure."}, "notes": ["The remaining notes are on the crystal's structure and ground state.", "r²SCAN puts the magnetic metals Cr, Fe and Co too low in energy beside many of their compounds, so one that has been made can seem unstable, most of all where that element is among its competing phases.", "r²SCAN can give a metal moments that are too large, or that the real one lacks, and can choose the wrong order."], "structure": {"cell": {"a": 4.718, "b": 6.023, "c": 5.95}, "sites": [["Nb", "4b", 0.25, 0.1614, 0], ["Co", "4a", 0, 0, 0.342], ["Rh", "4b", 0.25, 0.6476, 0.2027]], "relaxed_in": "r²SCAN", "starting_structure": "a calculated one from the Alexandria database"}, "values": {"is_altermagnet": false, "largest_spin_moment_within_a_sphere_μB": 1.22, "best_other_order_less_best_altermagnet_meV_per_magnetic_atom": -48}, "ground_state": {"method": "r²SCAN", "program": "dft", "energy_above_hull_meV_per_atom": 60, "magnetic_order": "antiferromagnetic"}, "notes_on_the_results": {"notes": ["In the calculated order, spins are parallel out to 2.36 Å, and opposed in all of the Co–Co pairs at 4.23 Å and in none at 4.72 Å. The real crystal's pattern can be another.", "It isn't an altermagnet, since a translation takes one spin's atoms to the other's, which makes the two spins' bands the same at every k-point. Of the orders that were searched, the best altermagnet lies 48 meV per Co higher. That compares the best order of each sort on the structure and k-points of the search's rougher runs, and so leaves out what each gains by relaxing."]}}